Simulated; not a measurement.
{"formula": "Ti", "space_group": "P6_3/mmc", "property": "sound speeds, the Debye temperature, and rough estimates of the thermal conductivity", "method": {"name": "Christoffel's equation for sound, starting from the crystal as relaxed in revTPSS", "program": "VASP 6.6.1", "run_in": "revTPSS", "by_quantity": ["Debye temperature, longitudinal speed of sound, transverse speed of sound: revTPSS, from the elastic constants"], "in_general": "The elastic constants, from strained cells in the ground state's own method, give the speeds and the Debye temperature. Cahill's model gives the conductivity of a glass, and Slack's formula a rough one for the crystal, with no scattering calculated and the anharmonicity guessed from Poisson's ratio. In our test on 51 measured crystals, with r²SCAN's elastic constants, Slack's was typically off by a factor of 2.6, either way. The ground state's own program gives the stresses. Our own scripts fit the elastic constants to them, and apply the published formulas."}, "values": {"longitudinal_sound_speed_of_a_polycrystal_in_km/s": 6.38, "shear_sound_speed_of_a_polycrystal_in_km/s": 3.34, "Debye_mean_of_the_sound_speeds_in_km/s": 3.73, "highest_sound_speed_in_any_direction_in_km/s": 6.62, "lowest_sound_speed_in_any_direction_in_km/s": 3.19, "acoustic_impedance_of_a_polycrystal_in_MRayl": 29.9, "Debye_temperature_from_the_elastic_constants_in_K": 433, "least_lattice_thermal_conductivity_at_300_K_by_Cahill's_model_in_W/(m_K)": 0.95, "lattice_thermal_conductivity_at_300_K_by_Slack's_formula_in_W/(m_K)": null}, "structure": {"cell": {"a": 2.913, "c": 4.616}, "sites": [["Ti", "2c", "1/3", "2/3", 0.25]], "relaxed_in": "revTPSS", "starting_structure": "a measured one from the Crystallography Open Database"}, "notes_on_the_results": {"notes": ["Sound, from the elastic constants by VASP's revTPSS: in a polycrystal 6.38 km/s lengthwise and 3.34 in shear, from a bulk modulus of 121 GPa, a shear modulus of 52.3 GPa and a density of 4.69 g/cm³. Its acoustic impedance is 29.9 MRayl.", "The three waves' speeds in km/s are 6.42, 3.35 and 3.19 along a; 6.62, 3.19 and 3.19 along c. Over all directions they range from 3.19 to 6.62.", "Debye temperature: 433 K, from a mean speed of 3.73 km/s, which is over the single crystal's directions and weights the slowest waves most.", "Cahill's model gives 0.95 W/(m K) at 300 K for the conductivity that its lattice would have as a glass, which is roughly the least that it could have.", "In revTPSS it is a metal, whose electrons carry and scatter heat, so Slack's estimate is left out."]}, "run_times": {"this_calculation": ["The learned potential PET-OMat, finite-difference Hessian to precondition DFT's relaxation, 4 runs (2 atoms): 1 to 10 s each on 4 vCPUs (AMD EPYC), summing to 21 s.", "VASP, revTPSS relaxation in a fixed cell for the elastic constants, 2 runs (2 atoms, 14,112 k-points, 1 step): 81 to 88 s each on 16 vCPUs.", "VASP, revTPSS relaxation in a fixed cell for the elastic constants, 2 runs (2 atoms, 14,112 k-points): 12 min (4 steps) and 21 min (3 steps) on 32 vCPUs (AMD EPYC).", "Together these used 19 vCPU-hours."]}}